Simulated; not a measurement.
{"subject": "A step of wet etching: the Si–Si bond of Si(SiH₃)F₂–SiH₃, attacked in water by H₂SO₅, as an oxidant, with 3 further water molecules", "context": "The cluster is a free molecule that stands for one site of silicon, with no lattice to hold it. The etchant is met in sulfuric acid with H₂O₂. Clusters and etchants are crossed systematically, so this needn't be a workable etch, and one step's rate isn't a film's etch rate.", "cluster_smiles": "F[Si:1](F)([SiH3])[SiH3:2]", "etchant_smiles": "[OH:3][O:4]S(O)(=O)=O", "numbered_atoms": "1 is the centre, 2 leaves it, and 3 or an atom like it attacks, and parts from 4. Protons on N, O, S and halogens are free to move, so the names are of the starting forms.", "total_charge": 0, "method": {"search": "A learned potential (OrbMol-v2), with a correction for the solvent that we fitted to DFT, searched at random for the complexes, intermediates and saddles, with protons passing directly or by way of the other molecules. It kept only paths on which the named etchant breaks the named bond, though a water may bind the centre too, and which leave the cluster's other bonds whole. So an attack by another of the molecules, on another bond or on a capping group may be faster. Most of that search ran on a quicker network that we taught to copy the potential, which then refined the lowest. All structures are closed shells, so no path by way of radicals, or of the solid's own electrons and holes, was searched.", "structures_and_vibrations": "B3LYP-D4 in PySCF, in a C-PCM continuum of water with SMD's radii (but at least 2 Å for metals), then converged the lowest candidates, followed each saddle downhill to both its ends by relaxations in short steps, and gave the vibrations, by differences of its forces. Its basis is def2-SVP on H to F, and def2-TZVP on heavier atoms without the main groups' f functions, with diffuse functions on N, chalcogens and halogens. Every structure, vibration and energy here is from DFT or beyond. ", "energies": "Final energies are single points by PySCF, in the def2-TZVPD basis with density fitting, in SMD's continuum of water at 25 °C, with SMD18's radii for Br and I and at least 2 Å for each metal. Elements past Kr have def2's scalar-relativistic core potentials, and there is no other relativity, no spin–orbit coupling and no counterpoise correction. The second continuum is C-PCM, with 1.2 times the van der Waals radii (1.32 Å for H, and at least 2.4 Å for metals) and no surface tensions. The values in a vacuum are on the same structures. There most ions with two or more negative charges don't bind their last electrons, which only the basis holds in. CCSD(T) is a composite estimate of its basis limit in a vacuum, with ωB97M-V's solvation energy added: Hartree–Fock in quadruple zeta, MP2's correlation extrapolated from triple and quadruple zeta (both by PySCF), and Psi4's DLPNO-CCSD(T) less its local MP2 in triple zeta, with its normal cut-offs, but for a tight one on pairs and looser ones on triples. The bases are jun-cc-pV(n+d)Z for H, B to F and Al to Cl, cc-pwCVnZ for the d block, and aug-cc-pwCVnZ less its highest diffuse shell for the heavier p block, with core potentials from Cu on. The d block's outer cores and the heavier p block's d shells are correlated, and other cores are frozen. On 14 small reactions of ours, the local approximation was 0.014 eV (0.6% of their mean size) from canonical CCSD(T) on average, and at most 0.04 eV (3%), and bound every complex a little too weakly.", "charges_and_bond_orders": "Charges, Wiberg's bond orders (both in intrinsic atomic orbitals) and frontier levels are ωB97M-V's in SMD. Atoms are numbered by their lines in that point's own structure, and angles are in degrees.", "free_energies": "A free energy adds to each method's energy the zero-point and thermal terms of a rigid rotor and harmonic oscillator, with Grimme's free-rotor entropy for soft modes, at 1 mol/L. Each state is the lowest arrangement that was found for it, with no symmetry number or entropy of conformers, so values are for one bond. Changes of conformer and of hydrogen bonds, the moves of protons away from an intermediate's centre or within the reactants' and products' complexes, and a metal's uptake of water are all taken to be fast.", "barriers_and_rates": "The barrier is the largest rise in free energy along the path, from the separate reactants, their complex, or any intermediate that is reached before that rise's top. B3LYP-D4, with estimated thermal terms, judges which minima off the path are so reached. But where such a minimum seemed deep enough to raise the barrier, and its way in lay within about 30 kJ/mol of that top, ωB97M-V at 25 °C settles it for all methods. Every method's barrier is along the path that is lowest by ωB97M-V, which needn't be its own lowest. Rates are Eyring's, with no tunnelling or recrossing. The continuum is that of pure water at 25 °C at every temperature, which is a rough stand-in for a hot or concentrated bath, and its own entropy is counted in the energy. Bringing molecules together costs a gas's entropy here, so a barrier from the separate reactants probably grows too fast with temperature, by roughly 15 kJ/mol in 100 K, and these rates give no reliable activation energy."}, "known_errors": "These calculations missed their check against measurements, in every method. On 31 measured rates of molecules in water, ωB97M-V's barriers are 13 kJ/mol (17%) off on average, which is over a hundredfold in rate. It orders 49 of 53 clearly different pairs of molecules' rates rightly, but its differences are about as far off as the measured ones are large. Against 19 etch rates of Si, Ge and their compounds, each taken as one site's barrier, it's 27 kJ/mol (30%) off, and orders only 16 of 21 clear pairs rightly, so it doesn't predict selectivities. Its 22 activation energies are 30 kJ/mol (51%) too low on average. No molecule tested an oxidation, fluoride's attack on Si, or any bond of Si or Ge but Si–O, and nothing tested HfO₂, ZrO₂, a low-k film or any III–V compound but AlN. For Si–Si and Si–H bonds, ωB97M-V's barriers are 4 kJ/mol (5%) off on average against five etch rates of silicon, in baths with no oxidant. In our oxidations by peroxides, ωB97M-V is on average 14 kJ/mol (about 12% of the barrier) above CCSD(T) at 100 highest saddles whose O–O is over 1.7 Å, by up to 49, but on average level with it at 292 shorter ones. So a barrier with a long O–O is probably too high, and its choice between two mechanisms with unlike O–O lengths is unreliable. The products' complex is the lowest oxidised form that was found, which may lie further steps beyond the last saddle. In our own tests, three new searches in place of the one, with an earlier and less thorough way of following them up, moved 102 barriers by 4 kJ/mol (6%) on average, 13 of them by over 10, and by at most 26. Converging and vibrating the structures again in a triple-zeta basis on every atom moved 21 smaller cases' barriers by 1.2 kJ/mol (1.4%) on average, and by at most 4. The forces leave out the grid's response. Adding it, on a finer grid, moved 34 structures' free energies by 0.3 kJ/mol on average (0.4% of a typical barrier), and by at most 3.", "separate_reactants": {"about": "The zero of every level is the cluster alone at 1 mol/L, and the etchant together with its waters at 1 mol/L, each in the continuum. That leaves out the coming together of HSO₅⁻ and H₃O⁺ from a dilute bath, whose free energy is +20 kJ/mol by ωB97M-V at 1 mol/L, from three waters round each.", "cluster": {"centre": "Si2", "centre's_charge": 1.17, "centre's_neighbours": [{"atoms": "Si2–Si5", "group": "SiH₃, which leaves", "length_ang": 2.356, "bond_order": 0.94, "charge": 0.35}, {"atoms": "Si2–F1", "group": "F", "length_ang": 1.63, "bond_order": 0.62, "charge": -0.58, "hydrogen_bonds_accepted": 0, "angle_from_the_leaving_atom": 108}, {"atoms": "Si2–F3", "group": "F", "length_ang": 1.63, "bond_order": 0.62, "charge": -0.58, "hydrogen_bonds_accepted": 0, "angle_from_the_leaving_atom": 108}, {"atoms": "Si2–Si4", "group": "SiH₃", "length_ang": 2.356, "bond_order": 0.94, "charge": 0.35, "angle_from_the_leaving_atom": 120}], "highest_filled_eV": -9.652, "lowest_empty_eV": 0.825}, "etchant_with_its_waters": {"molecules": "HSO₅⁻ + H₃O⁺ + 2 H₂O", "highest_filled_eV": -10.793}}, "mechanism": "oxidation in several steps", "lowest_path_found": [{"point": "the reactants' complex", "molecules": "HSO₅⁻ + Si₃H₆F₂ + H₃O⁺ + 2 H₂O", "free_energy_at_25_C_kJ_per_mol": {"ωB97M-V": 21.7, "PBE0-D3(BJ)": 23.9, "r²SCAN-D4": 26.1, "LC-ωPBE-D3(BJ)": 19.1, "ωB97M-V in C-PCM": 29.1}, "energy_without_thermal_terms_by_ωB97M-V_kJ_per_mol": -30.6, "centre": "Si2", "centre's_charge": 1.16, "centre's_neighbours": [{"atoms": "Si2–Si5", "group": "SiH₃, which leaves", "length_ang": 2.358, "bond_order": 0.94, "charge": 0.36}, {"atoms": "Si2–F1", "group": "F", "length_ang": 1.631, "bond_order": 0.62, "charge": -0.59, "hydrogen_bonds_accepted": 0, "angle_from_the_leaving_atom": 108}, {"atoms": "Si2–F3", "group": "F", "length_ang": 1.64, "bond_order": 0.6, "charge": -0.6, "hydrogen_bonds_accepted": 0, "angle_from_the_leaving_atom": 106}, {"atoms": "Si2–Si4", "group": "SiH₃", "length_ang": 2.357, "bond_order": 0.94, "charge": 0.36, "angle_from_the_leaving_atom": 125}], "imaginary_modes_counted_as_real_per_cm": ["124i"]}, {"point": "saddle 1", "what": "Between the two ends of its descents, Si2–O6 forms and H21 moves from O6 to O14.", "unstable_mode_per_cm": "311i", "that_mode_mostly_changes": ["O6–H21", "O14–H21"], "free_energy_at_25_C_kJ_per_mol": {"ωB97M-V": 57.3, "PBE0-D3(BJ)": 57.0, "r²SCAN-D4": 47.7, "LC-ωPBE-D3(BJ)": 54.8, "ωB97M-V in C-PCM": 72.1}, "energy_without_thermal_terms_by_ωB97M-V_kJ_per_mol": 4.5, "note": "By ωB97M-V, with the thermal terms, it lies under a neighbouring minimum, and so is no barrier from that side.", "centre": "Si2", "centre's_charge": 1.15, "centre's_neighbours": [{"atoms": "Si2–Si5", "group": "SiH₃, which leaves", "length_ang": 2.362, "bond_order": 0.91, "charge": 0.32}, {"atoms": "Si2–F1", "group": "F", "length_ang": 1.652, "bond_order": 0.59, "charge": -0.6, "hydrogen_bonds_accepted": 0, "angle_from_the_leaving_atom": 118}, {"atoms": "Si2–F3", "group": "F", "length_ang": 1.707, "bond_order": 0.49, "charge": -0.64, "hydrogen_bonds_accepted": 0, "angle_from_the_leaving_atom": 92}, {"atoms": "Si2–Si4", "group": "SiH₃", "length_ang": 2.355, "bond_order": 0.93, "charge": 0.33, "angle_from_the_leaving_atom": 126}, {"atoms": "Si2–O6", "group": "O(O)", "length_ang": 1.992, "bond_order": 0.35, "charge": -0.45, "hydrogen_bonds_accepted": 1, "angle_from_the_leaving_atom": 85}], "other_changing_bonds": [{"atoms": "O6–H21", "length_ang": 1.267, "bond_order": 0.37}, {"atoms": "O14–H21", "length_ang": 1.158, "bond_order": 0.47}]}, {"point": "intermediate 1", "what": "an adduct", "molecules": "Si₃H₆SO₅F₂²⁻ + 2 H₃O⁺ + H₂O", "free_energy_at_25_C_kJ_per_mol": {"ωB97M-V": 62.0, "PBE0-D3(BJ)": 62.4, "r²SCAN-D4": 52.9, "LC-ωPBE-D3(BJ)": 60.7, "ωB97M-V in C-PCM": 80.5}, "energy_without_thermal_terms_by_ωB97M-V_kJ_per_mol": 4.0, "centre": "Si2", "centre's_charge": 1.17, "centre's_neighbours": [{"atoms": "Si2–Si5", "group": "SiH₃, which leaves", "length_ang": 2.366, "bond_order": 0.9, "charge": 0.31}, {"atoms": "Si2–F1", "group": "F", "length_ang": 1.657, "bond_order": 0.58, "charge": -0.6, "hydrogen_bonds_accepted": 0, "angle_from_the_leaving_atom": 120}, {"atoms": "Si2–F3", "group": "F", "length_ang": 1.72, "bond_order": 0.47, "charge": -0.65, "hydrogen_bonds_accepted": 0, "angle_from_the_leaving_atom": 90}, {"atoms": "Si2–Si4", "group": "SiH₃", "length_ang": 2.357, "bond_order": 0.92, "charge": 0.32, "angle_from_the_leaving_atom": 125}, {"atoms": "Si2–O6", "group": "O(O)", "length_ang": 1.917, "bond_order": 0.41, "charge": -0.48, "hydrogen_bonds_accepted": 1, "angle_from_the_leaving_atom": 85}]}, {"point": "saddle 2", "what": "Between the two ends of its descents, Si5–O6 forms, Si2–Si5 breaks, O6–O7 breaks and H21 moves from O14 to O10.", "unstable_mode_per_cm": "392i", "that_mode_mostly_changes": ["O6–O7", "Si5–O6"], "free_energy_at_25_C_kJ_per_mol": {"ωB97M-V": 76.3, "PBE0-D3(BJ)": 67.7, "r²SCAN-D4": 45.0, "LC-ωPBE-D3(BJ)": 89.6, "ωB97M-V in C-PCM": 95.3}, "energy_without_thermal_terms_by_ωB97M-V_kJ_per_mol": 14.9, "centre": "Si2", "centre's_charge": 1.23, "centre's_neighbours": [{"atoms": "Si2–Si5", "group": "SiH₃, which leaves", "length_ang": 2.414, "bond_order": 0.76, "charge": 0.34}, {"atoms": "Si2–F1", "group": "F", "length_ang": 1.71, "bond_order": 0.48, "charge": -0.64, "hydrogen_bonds_accepted": 0, "angle_from_the_leaving_atom": 88}, {"atoms": "Si2–F3", "group": "F", "length_ang": 1.689, "bond_order": 0.54, "charge": -0.57, "hydrogen_bonds_accepted": 1, "angle_from_the_leaving_atom": 120}, {"atoms": "Si2–Si4", "group": "SiH₃", "length_ang": 2.353, "bond_order": 0.91, "charge": 0.32, "angle_from_the_leaving_atom": 128}, {"atoms": "Si2–O6", "group": "O(O)", "length_ang": 1.754, "bond_order": 0.58, "charge": -0.56, "hydrogen_bonds_accepted": 0, "angle_from_the_leaving_atom": 76}], "other_changing_bonds": [{"atoms": "Si5–O6", "length_ang": 2.609, "bond_order": 0.13}, {"atoms": "O6–O7", "length_ang": 1.607, "bond_order": 0.77}, {"atoms": "O10–H21", "length_ang": 1.507, "bond_order": 0.19}, {"atoms": "O14–H21", "length_ang": 1.034, "bond_order": 0.62}]}, {"point": "the products' complex", "molecules": "Si₃H₆OF₂ + HSO₄⁻ + H₃O⁺ + 2 H₂O", "free_energy_at_25_C_kJ_per_mol": {"ωB97M-V": -530.7, "PBE0-D3(BJ)": -501.7, "r²SCAN-D4": -509.4, "LC-ωPBE-D3(BJ)": -522.6, "ωB97M-V in C-PCM": -530.4}, "energy_without_thermal_terms_by_ωB97M-V_kJ_per_mol": -594.3, "centre": "Si2", "centre's_charge": 1.6, "centre's_neighbours": [{"atoms": "Si2–Si5", "group": "SiH₃(O), which leaves", "length_ang": 3.12, "bond_order": 0, "charge": 1.02}, {"atoms": "Si2–F1", "group": "F", "length_ang": 1.617, "bond_order": 0.62, "charge": -0.57, "hydrogen_bonds_accepted": 0}, {"atoms": "Si2–F3", "group": "F", "length_ang": 1.62, "bond_order": 0.62, "charge": -0.59, "hydrogen_bonds_accepted": 0}, {"atoms": "Si2–Si4", "group": "SiH₃", "length_ang": 2.337, "bond_order": 0.92, "charge": 0.36}, {"atoms": "Si2–O6", "group": "O(Si)", "length_ang": 1.625, "bond_order": 0.76, "charge": -1.0, "hydrogen_bonds_accepted": 1}]}], "barrier": {"at_25_C_kJ_per_mol": {"ωB97M-V": 76.3, "PBE0-D3(BJ)": 67.7, "r²SCAN-D4": 52.9, "LC-ωPBE-D3(BJ)": 89.6, "ωB97M-V in C-PCM": 95.3}, "range_over_the_methods_kJ_per_mol": 42.4, "that_range_as_percent_of_ωB97M-V's_barrier": 56, "by_ωB97M-V_it_runs": "from the separate reactants to saddle 2", "its_parts_by_ωB97M-V_kJ_per_mol": {"energy_in_a_vacuum": 78.3, "the_continuum": -63.4, "zero_point_energy": 4.4, "thermal_enthalpy": -1.7, "minus_T_times_entropy": 58.7}, "the_same_rise_by_the_structures'_B3LYP-D4_kJ_per_mol": 64.4}, "rates": [{"celsius": 25, "barrier_by_ωB97M-V_kJ_per_mol": 76.3, "log10_of_the_rate_per_second_with_1_mol_per_L_of_etchant_with_its_parts_together": {"ωB97M-V": -0.6, "PBE0-D3(BJ)": 0.9, "r²SCAN-D4": 3.5, "LC-ωPBE-D3(BJ)": -2.9, "ωB97M-V in C-PCM": -3.9}}, {"celsius": 80, "barrier_by_ωB97M-V_kJ_per_mol": 87.4, "log10_of_the_rate_per_second_with_1_mol_per_L_of_etchant_with_its_parts_together": {"ωB97M-V": -0.1, "PBE0-D3(BJ)": 1.2, "r²SCAN-D4": 3.5, "LC-ωPBE-D3(BJ)": -2.0, "ωB97M-V in C-PCM": -2.9}}, {"celsius": 130, "barrier_by_ωB97M-V_kJ_per_mol": 97.5, "log10_of_the_rate_per_second_with_1_mol_per_L_of_etchant_with_its_parts_together": {"ωB97M-V": 0.3, "PBE0-D3(BJ)": 1.4, "r²SCAN-D4": 3.5, "LC-ωPBE-D3(BJ)": -1.4, "ωB97M-V in C-PCM": -2.2}}], "another_path": {"mechanism": "oxidation in one step", "points": ["the reactants' complex", {"point": "saddle 3", "what": "Between the two ends of its descents, Si2–O6 forms, Si5–O6 forms, Si2–Si5 breaks, O6–O7 breaks, H21 moves from O6 to O14 and H27 moves from O14 to O10.", "unstable_mode_per_cm": "513i", "that_mode_mostly_changes": ["O6–O7", "Si5–O6"], "free_energy_at_25_C_kJ_per_mol": {"ωB97M-V": 101.0, "PBE0-D3(BJ)": 81.1, "r²SCAN-D4": 40.6, "LC-ωPBE-D3(BJ)": 116.0, "ωB97M-V in C-PCM": 110.0}, "energy_without_thermal_terms_by_ωB97M-V_kJ_per_mol": 54.2, "centre": "Si2", "centre's_charge": 1.25, "centre's_neighbours": [{"atoms": "Si2–Si5", "group": "SiH₃, which leaves", "length_ang": 2.46, "bond_order": 0.69, "charge": 0.39}, {"atoms": "Si2–F1", "group": "F", "length_ang": 1.634, "bond_order": 0.6, "charge": -0.59, "hydrogen_bonds_accepted": 0, "angle_from_the_leaving_atom": 118}, {"atoms": "Si2–F3", "group": "F", "length_ang": 1.683, "bond_order": 0.51, "charge": -0.62, "hydrogen_bonds_accepted": 0, "angle_from_the_leaving_atom": 86}, {"atoms": "Si2–Si4", "group": "SiH₃", "length_ang": 2.35, "bond_order": 0.92, "charge": 0.34, "angle_from_the_leaving_atom": 128}, {"atoms": "Si2–O6", "group": "OH(O)", "length_ang": 1.842, "bond_order": 0.46, "charge": -0.45, "hydrogen_bonds_accepted": 0, "angle_from_the_leaving_atom": 75}], "other_changing_bonds": [{"atoms": "Si5–O6", "length_ang": 2.667, "bond_order": 0.15}, {"atoms": "O6–O7", "length_ang": 1.686, "bond_order": 0.69}, {"atoms": "O6–H21", "length_ang": 1.094, "bond_order": 0.54}, {"atoms": "O14–H21", "length_ang": 1.372, "bond_order": 0.28}], "other_imaginary_modes_counted_as_real_per_cm": ["22i"]}, "the products' complex"], "barrier_at_25_C_kJ_per_mol": {"ωB97M-V": 101.0, "PBE0-D3(BJ)": 81.1, "r²SCAN-D4": 40.6, "LC-ωPBE-D3(BJ)": 116.0, "ωB97M-V in C-PCM": 110.0}}, "net_reaction": {"about": "That bond's reaction with the neutral reagent, between separate molecules in the continuum with no explicit water, each at 1 mol/L but for water, which is pure. The path's own products may differ from these, as by taking up water. Against eight measured equilibria, ωB97M-V's net reactions are 28 kJ/mol (109%) too favourable for the four in which HF replaces a borate's OH, and 6 (47%) off on average for the rest.", "smiles": "F[Si](F)([SiH3])[SiH3] + O=S(=O)(O)OO >> F[Si](F)([SiH3])O[SiH3] + O=S(=O)(O)O", "free_energy_at_25_C_kJ_per_mol": {"ωB97M-V": -572.0, "PBE0-D3(BJ)": -545.6, "r²SCAN-D4": -553.6, "LC-ωPBE-D3(BJ)": -564.6, "CCSD(T)": -580.6, "ωB97M-V in C-PCM": -573.6}, "energy_without_thermal_terms_by_ωB97M-V_kJ_per_mol": -577.1}, "starts_in_the_search": 7643, "doubts": ["Some of these results are doubtful; see the notes after them."], "series": ["Si–SiH₃, with F or SiH₃ on the centre, in which what changes is the number of SiH₃ groups on the centre", "Si(SiH₃)–SiH₃, with H or F on the centre, in which what changes is the number of F groups on the centre", "Si(SiH₃)–SiH₃, with OH or F on the centre, in which what changes is the number of F groups on the centre", "MF₂ with two M′H₃ groups, one of which leaves, in which what changes is the elements M and M′", "Si(SiH₃)F₂–SiH₃ with each etchant"], "structures_ang": {"the separate cluster": ["F 0.910 0.989 1.767", "Si 0.670 0.075 0.439", "F 2.112 -0.649 0.212", "Si 0.292 1.518 -1.384", "Si -0.909 -1.588 0.980", "H 1.452 2.432 -1.536", "H -0.944 2.298 -1.127", "H 0.124 0.700 -2.611", "H -2.196 -0.929 1.316", "H -0.420 -2.374 2.141", "H -1.090 -2.474 -0.197"], "the reactants' complex": ["F -2.542 -1.940 1.592", "Si -1.469 -2.220 0.396", "F -1.603 -3.844 0.209", "Si 0.702 -1.842 1.232", "Si -2.326 -1.266 -1.583", "O 0.548 2.098 2.443", "O -0.454 2.719 1.619", "S -1.650 1.632 1.231", "O -2.517 2.502 0.471", "O -0.975 0.602 0.423", "O -2.170 1.117 2.474", "O 0.899 1.323 -1.262", "O 2.586 1.834 0.640", "O 1.657 -0.626 -2.719", "H 1.321 -3.157 1.549", "H 1.538 -1.161 0.216", "H 0.638 -1.032 2.471", "H -2.919 -2.345 -2.419", "H -1.249 -0.605 -2.356", "H -3.386 -0.286 -1.243", "H 1.302 1.990 1.802", "H 3.144 2.625 0.553", "H 0.118 1.036 -0.696", "H 1.195 0.521 -1.844", "H 3.193 1.103 0.844", "H 1.638 1.532 -0.599", "H 0.925 -0.919 -3.287", "H 1.857 -1.393 -2.157"], "saddle 1": ["F 1.668 -2.513 -0.808", "Si 0.924 -2.119 0.613", "F 1.776 -3.327 1.467", "Si -1.197 -3.090 0.938", "Si 1.874 -0.413 1.942", "O 0.091 -0.617 -0.396", "O -0.857 -1.117 -1.379", "S -2.038 0.015 -1.668", "O -2.494 0.452 -0.342", "O -1.399 1.077 -2.414", "O -2.987 -0.801 -2.385", "O -1.223 2.301 0.883", "O 0.607 3.183 -0.698", "O 1.648 0.866 -1.511", "H -1.162 -3.933 2.164", "H -1.555 -3.981 -0.199", "H -2.278 -2.088 1.109", "H 1.475 -0.672 3.353", "H 3.359 -0.492 1.867", "H 1.460 0.972 1.600", "H 0.900 0.129 -1.024", "H -1.724 1.548 0.389", "H -0.489 2.673 0.266", "H -0.783 1.909 1.661", "H 1.247 3.762 -0.249", "H 0.221 3.723 -1.410", "H 1.318 1.786 -1.292", "H 1.619 0.769 -2.478"], "intermediate 1": ["F 1.638 -2.557 -0.836", "Si 0.894 -2.106 0.574", "F 1.758 -3.307 1.451", "Si -1.206 -3.104 0.959", "Si 1.865 -0.415 1.915", "O 0.103 -0.653 -0.394", "O -0.866 -1.148 -1.371", "S -2.017 0.001 -1.662", "O -2.479 0.446 -0.338", "O -1.357 1.057 -2.399", "O -2.981 -0.789 -2.389", "O -1.239 2.297 0.888", "O 0.622 3.170 -0.689", "O 1.658 0.919 -1.520", "H -1.154 -3.912 2.208", "H -1.569 -4.036 -0.145", "H -2.307 -2.120 1.112", "H 1.422 -0.647 3.318", "H 3.349 -0.536 1.887", "H 1.509 0.984 1.559", "H 0.986 0.203 -1.085", "H -1.727 1.535 0.388", "H -0.494 2.663 0.288", "H -0.818 1.917 1.682", "H 1.262 3.756 -0.247", "H 0.230 3.702 -1.404", "H 1.307 1.834 -1.262", "H 1.613 0.843 -2.490"], "saddle 2": ["F 2.245 -1.862 1.951", "Si 1.325 -1.420 0.579", "F -0.082 -1.882 1.392", "Si 2.109 -3.125 -0.840", "Si 2.202 0.815 0.826", "O 0.447 -0.475 -0.611", "O -0.487 -1.341 -1.590", "S -1.724 -0.479 -2.093", "O -2.683 -0.376 -0.983", "O -1.210 0.846 -2.471", "O -2.222 -1.250 -3.209", "O -1.295 2.253 1.609", "O -2.114 -0.219 1.485", "O -0.823 2.793 -0.888", "H 3.347 -3.754 -0.307", "H 2.416 -2.591 -2.195", "H 1.094 -4.203 -0.996", "H 3.676 0.679 0.992", "H 1.963 1.823 -0.237", "H 1.650 1.359 2.100", "H -0.983 1.964 -1.486", "H -1.976 2.848 1.968", "H -1.348 -0.842 1.599", "H -0.510 2.384 2.170", "H -2.364 -0.283 0.491", "H -1.775 0.727 1.622", "H 0.117 3.043 -0.972", "H -0.996 2.568 0.094"], "the products' complex": ["F -1.509 0.999 0.391", "Si -0.465 1.165 1.614", "F -0.953 2.575 2.247", "Si -0.681 -0.510 3.229", "Si 2.557 0.904 0.887", "O 0.992 1.489 0.973", "O 0.938 -1.794 -1.693", "S 0.457 -2.319 -0.401", "O 1.080 -3.573 -0.033", "O -1.076 -2.715 -0.629", "O 0.481 -1.301 0.640", "O -0.218 0.254 -2.779", "O 0.439 2.489 -1.756", "O -2.438 -0.623 -1.687", "H 0.648 -1.066 3.564", "H -1.265 0.113 4.446", "H -1.601 -1.557 2.733", "H 2.783 0.302 -0.441", "H 3.436 2.085 1.050", "H 2.804 -0.058 1.979", "H 0.331 -0.495 -2.365", "H -3.248 -0.830 -2.181", "H -1.158 0.053 -2.482", "H 0.071 1.158 -2.362", "H 0.669 2.349 -0.818", "H 1.232 2.876 -2.162", "H -1.607 -1.950 -0.995", "H -2.699 -0.022 -0.968"], "saddle 3": ["F -0.761 -2.129 1.234", "Si 0.770 -1.658 0.913", "F 1.409 -2.357 2.304", "Si 1.840 -2.974 -0.713", "Si 1.535 0.477 1.867", "O 0.137 -0.369 -0.241", "O -0.708 -0.880 -1.608", "S -2.067 -0.035 -1.689", "O -2.819 -0.289 -0.467", "O -1.673 1.377 -1.815", "O -2.657 -0.579 -2.896", "O -2.132 1.110 1.846", "O -1.377 2.874 0.274", "O 1.784 0.929 -1.538", "H 2.913 -3.799 -0.104", "H 2.434 -2.099 -1.757", "H 0.851 -3.878 -1.359", "H 0.877 0.452 3.197", "H 3.002 0.291 2.002", "H 1.260 1.764 1.194", "H 0.873 0.207 -0.808", "H -2.922 1.341 2.360", "H -1.681 2.197 1.045", "H -2.438 0.481 1.151", "H -1.455 2.330 -0.586", "H -0.433 3.083 0.404", "H 1.359 1.722 -1.907", "H 2.080 0.408 -2.304"]}, "notes_on_the_results": {"doubts": ["For the reactants' complex: a further imaginary mode of 124i cm⁻¹ remained, though it was pushed along that mode and relaxed again."]}, "run_times": ["search by a learned potential (OrbMol-v2) plus a model of solvation (28 atoms): 674 s on 32 vCPUs (AMD EPYC).", "convergence of saddles, with the descents to their ends, by B3LYP-D4 in C-PCM water, in PySCF, 3 runs (28 atoms): 589 to 1,340 s each on 16 vCPUs (AMD EPYC).", "relaxation of the lowest candidates by B3LYP-D4 in C-PCM water, in PySCF, 5 runs (28 atoms): 54 to 763 s each on 16 vCPUs (AMD EPYC, Intel Xeon).", "vibrations by B3LYP-D4 in C-PCM water, in PySCF, 6 runs (28 atoms): 738 to 1,108 s each on 32 vCPUs (AMD EPYC, Intel Xeon).", "search by a learned potential (OrbMol-v2) plus a model of solvation, 3 runs (11 to 17 atoms): 17 to 750 s each on 16 vCPUs (AMD EPYC, Intel Xeon).", "relaxation of the lowest candidates by B3LYP-D4 in C-PCM water, in PySCF, 4 runs (7 to 12 atoms): 41 to 227 s each on 4 vCPUs (AMD EPYC).", "vibrations by B3LYP-D4 in C-PCM water, in PySCF, 4 runs (7 to 12 atoms): 86 to 282 s each on 4 vCPUs (AMD EPYC).", "relaxation of the lowest candidates by B3LYP-D4 in C-PCM water, in PySCF (17 atoms): 199 s on 8 vCPUs (AMD EPYC).", "vibrations by B3LYP-D4 in C-PCM water, in PySCF (17 atoms): 281 s on 16 vCPUs (AMD EPYC).", "search by a learned potential (OrbMol-v2) plus a model of solvation, 2 runs (7 to 8 atoms): 141 to 193 s each on 4 vCPUs (AMD EPYC).", "def2-TZVPD single points in PySCF, in four functionals in SMD water, and in ωB97M-V also in C-PCM and a vacuum, 6 runs (28 atoms): 824 to 1,268 s each on 8 vCPUs (AMD EPYC).", "def2-TZVPD single points in PySCF, in four functionals in SMD water, and in ωB97M-V also in C-PCM and a vacuum, 5 runs (7 to 17 atoms): 83 to 347 s each on 4 vCPUs (AMD EPYC)."]}